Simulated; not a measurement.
{"formula": "CaYAgSe2S", "space_group": "Cmcm", "property": "band gap under pressure", "method": {"name": "r²SCAN, from cells of slightly less and more volume with the shape and atoms relaxed, at 0 K", "program": "dft", "known_error": "In our tests of r²SCAN on nine mostly stiff crystals without moments, the gap's dE/d ln V was on average 1.0 eV from the measured one and its dE/dP 7 meV per GPa, though a soft crystal's error per GPa can be many times that."}, "notes": ["The remaining notes are on the crystal's structure and ground state.", "r²SCAN puts Cu's and Ag's filled d levels too high, so such a compound's gap is typically 0.6 to 1.1 eV too narrow, and can close."], "values": {"gap_slope_with_pressure_meV_per_GPa": -28.7, "gap_slope_with_log_volume_eV": 1.58, "least_direct_gap_slope_with_log_volume_eV": 1.08, "hydrostatic_bulk_modulus_GPa": 54.9}, "structure": {"cell": {"a": 4.064, "b": 13.317, "c": 10.394}, "sites": [["Ag", "4c", 0, 0.4796, 0.25], ["Ca", "4c", 0, 0.7457, 0.25], ["Y", "4a", 0, 0, 0], ["Se", "8f", 0, 0.3535, 0.06], ["S", "4c", 0, 0.0934, 0.25]], "relaxed_in": "r²SCAN", "starting_structure": "a calculated one from the Open Quantum Materials Database"}, "ground_state": {"method": "r²SCAN", "program": "dft", "energy_above_hull_meV_per_atom": 73, "band_gap_eV": 1.76, "magnetic_order": "none"}, "notes_on_the_results": {"notes": ["With 2% less and more volume (steps of 0.02 in ln V), and the shape and atoms relaxed, the pressure changes by +1.15 and −1.04 GPa, which is a bulk modulus of 54.9 GPa. Each 1% of volume changes a by 0.26%, b by 0.35% and c by 0.39%.", "The r²SCAN gap changes by −32 meV when squeezed and by +31 meV when stretched, so dE/d ln V is 1.58 eV and dE/dP is −28.7 meV per GPa.", "The least direct gap changes by −24 meV when squeezed and by +19 meV when stretched, so its dE/d ln V is 1.08 eV and its dE/dP is −19.6 meV per GPa."]}, "run_times": {"this_property": ["r²SCAN relaxation in a fixed cell, 6 runs (12 atoms, 144 k-points): from 11 s (1 step) to 22 s (5 steps) on 16 vCPUs (AMD EPYC), summing to 96 s.", "r²SCAN single point with band energies, 3 runs (12 atoms, 48 k-points, bands at 32 k-points): 16 to 21 s each on 4 vCPUs (AMD EPYC), summing to 56 s.", "Together these used 29 vCPU-minutes."]}}